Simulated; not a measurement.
{"formula": "Na4Cr3NpS8", "space_group": "R-3m", "property": "Bader charges", "method": {"name": "r²SCAN, with Bader's analysis of the density", "program": "our DFT code", "known_error": "In our tests on over 100 crystals, our DFT code's and VASP's mean charges of an element differed by 0.01 e in the median, and by about 0.3 e at most, in perchlorates, where our DFT code's match a calculation with all the electrons."}, "notes": ["A Bader charge is not an oxidation state: in a salt it's usually smaller, and in an alloy it also counts how the atoms share the space.", "Our own script averages the atoms' charges, and gives any maximum of the density on a bond between two like atoms of a non-metal or metalloid to those atoms.", "The values leave out spin–orbit coupling.", "The remaining notes are on the crystal's structure and ground state.", "A partly filled 5f shell has several states in r²SCAN, and a calculation can end in one that is up to 0.1 eV per atom above the lowest, with another gap and another ranking of the magnetic orders.", "The ground state's moments on neptunium are the spins alone, without the orbital moments that spin–orbit coupling brings. The real moments on neptunium, and their order, may be quite different, or they may vanish.", "r²SCAN puts the filled 5f levels of neptunium too high and the empty ones too low, so the real gap may be much wider than r²SCAN's.", "r²SCAN can choose the wrong magnetic order, or give one to a crystal that really has none."], "caution": "The crystal's structure or ground state is in some doubt; see the notes after the results.", "values": {"mean_charges_e": {"Na": 0.86, "Cr": 1.4, "Np": 1.9, "S": -1.19}, "mean_basin_volumes_Å3": {"Na": 9.1, "Cr": 10.4, "Np": 18.9, "S": 28.0}}, "structure": {"cell": {"a": 7.374, "c": 19.755}, "sites": [["Na", "3a", 0, 0, 0], ["Na", "9e", 0.5, 0, 0], ["Cr", "9d", 0.5, 0, 0.5], ["Np", "3b", 0, 0, 0.5], ["S", "6c", 0, 0, 0.2311], ["S", "18h", 0.1546, 0.8454, 0.0945]], "relaxed_in": "r²SCAN", "starting_structure": "a calculated one from the Alexandria database"}, "ground_state": {"method": "r²SCAN", "program": "our DFT code", "energy_above_hull_meV_per_atom": 55, "magnetic_order": "antiferromagnetic", "kind_of_order_is_decided_in_this_method": false}, "notes_on_the_results": {"notes": ["The remaining notes are on the crystal's structure and ground state.", "The magnetic order is undecided, since the lowest states are too close to rank with confidence.", "The gap depends on the order: in r²SCAN and on the same k-points, another state, with a net moment of 13.0 μB per formula unit, has no gap.", "The ground state's band edges weren't searched for again with spin–orbit coupling, so its gap with that may be too wide."]}, "run_times": {"this_property": ["Our DFT code, r²SCAN single point with Bader charges (32 atoms, 392 k-points, spin-polarised): 2.3 min on 16 vCPUs (Intel Xeon)."]}}